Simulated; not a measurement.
{"property": "migration barrier of a dopant or an impurity", "host": "WSe2", "host_structure": "bulk 2H", "guest": "Ni", "defect": "interstitial Ni", "charge": 0, "unpaired_electrons": 0, "choice_of_charge": "A rough first look in r²SCAN tried the charges +2, +1 and 0. This one was taken as the lowest of those over part of the gap. It needn't be the stable one at a given Fermi level.", "definition": "The highest point of the lowest path that was found on which the guest can travel without end in at least one direction, counted from the defect's lowest form (a form is a relaxed local minimum), at a fixed charge and spin. As for diffusion in equilibrium, the path needn't pass through that form, though a guest that starts there has to get out of it first. The guest may take a host atom's site while that atom stays beside it (within 3.3 Å for the lowest form, unless the path has a lower one, and about 4.7 Å on the way, or 0.3 Å more in the larger cell). It leaves out the energy to form the defect, and any trapping at others.", "method": "Plane-wave PAW DFT in our DFT code, on the host's measured lattice (Schutte et al., 1987, doi:10.1016/0022-4596(87)90057-0), with the supercell fixed and all atoms free, but for one far atom in each layer, whose two coordinates along the layer were fixed to keep the layers in register. Forms were relaxed from many starts and joined by climbing-image elastic bands, in r²SCAN at 420 eV, in 72 sites with one mean-value k-point. The search then went on from its low forms and hops in 192 sites with one mean-value k-point. In all it took 80 relaxations and 38 bands in r²SCAN. r²SCAN's barrier is from single points on the deciding structures, at 520 eV with 2×2×2 k-points. HSE06's adds to each of those the change from r²SCAN to HSE06 in the 72-site cell, where both relaxed the forms and the bands. HSE06 had no search of its own. The barrier has no spin polarisation. Single points at 420 eV, with the searches' k-points, then tested the lowest form and the highest saddle against r²SCAN's triplet and, if that lay under 2.5 eV above, against a start with opposite spins. Warnings about magnetism can come from those. There is no zero-point, thermal, spin–orbit or added dispersion term.", "known_errors": "Against measured barriers of interstitials, r²SCAN missed 13 in covalent semiconductors, mostly silicon, by 0.11 eV on average (at worst 0.75 too low); 5 of H, Li and He in TiO₂, SnO₂ and In₂O₃ by 0.42 eV on average (at worst 1.15 too low); and 10 loosely measured ones, most in nitrides, by 0.43 eV on average (at worst 1.15 too low). HSE06 did about as well. None was of a halogen or in HfO₂, ZrO₂ or Al₂O₃, and a measured barrier can include trapping or be along a harder direction. The search can miss a lower form or path. A second one, with other random starts and twice the effort, moved 3 of 97 barriers by over 0.1 eV. VASP, on the same structures, came within 0.02 eV of 18 r²SCAN barriers of closed-shell defects in hosts with a gap, on average, and 0.11 at worst.", "migration_barrier_eV": {"r2SCAN": 1.21, "HSE06": 1.17}, "r2SCAN_barrier_is_for_travel": "within the (0 0 1) plane", "directions": {"about": "These are r²SCAN's as relaxed, and those by extent count from form A. Directions and planes are in the conventional cell, and stand for their equivalents, which together may span more dimensions than one path does. All but the lowest had a lighter search, and so are upper bounds.", "r2SCAN_barriers_by_extent_of_travel_eV": {"within the (0 0 1) plane": 1.2, "in all three dimensions": 2.8}}, "path": {"about": "Structures and energies here are r²SCAN's as relaxed, before the final single points, and energies count from form A. A letter stands for all of a form's copies by symmetry, and a hop may be taken either way. Up to five of the lowest forms are listed, with those on the path. Other atoms than those named may lie well off their sites.", "forms": {"A": {"r2SCAN_energy_eV": 0.0, "is": "Ni between the sites. Nearest to the guest are 4 Se at 2.22 to 2.24 Å and 1 W at 2.63 Å."}, "B": {"r2SCAN_energy_eV": 1.04, "is": "Ni between the sites. Nearest to the guest are 6 Se at 2.44 to 2.46 Å."}, "C": {"r2SCAN_energy_eV": 1.44, "is": "Ni between the sites. Nearest to the guest are 3 Se at 2.23 to 2.24 Å and 3 W at 2.30 to 2.31 Å."}, "D": {"r2SCAN_energy_eV": 4.87, "is": "Ni between the sites. Nearest to the guest are 1 W at 2.05 Å, 2 Se at 2.13 Å and 2 W at 2.37 to 2.39 Å."}}, "hops": [{"hop": 1, "between": ["A", "B"], "largest_moves": "Ni by 2.0 Å", "r2SCAN_energies_along_it_eV": [0.0, 0.63, 1.2, 1.11, 1.04], "is_the_highest": true}], "a_sequence_of_hops_that_repeats": [1, 1], "at_the_highest_saddle": "Nearest to the guest are 3 Se at 2.22 to 2.24 Å."}, "r2SCAN_as_relaxed_by_sites_in_the_supercell_eV": {"72": 1.22, "192": 1.2, "72, for the larger cell's form and saddle": 1.22}, "structures": {"about": "The cells are the host's measured ones. The atoms are those within 4.5 Å of the guest, in Å from it, as r²SCAN relaxed them. The saddle needn't lie beside the lowest form.", "space_group": "P6_3/mmc (194)", "conventional_cell_ang": [[3.282, 0.0, 0.0], [-1.641, 2.842, 0.0], [0.0, 0.0, 12.96]], "supercell_ang": [[13.128, 0.0, 0.0], [-6.564, 11.369, 0.0], [0.0, 0.0, 25.92]], "lowest_form": ["Ni 0.00 0.00 0.00", "Se 0.00 0.00 2.22", "Se -1.74 -1.01 -0.98", "Se 0.00 2.01 -0.98", "Se 1.75 -1.00 -0.98", "W 0.00 0.00 -2.63", "Se -3.28 0.00 2.16", "Se -1.64 -2.84 2.16", "Se -1.64 2.84 2.16", "Se 1.64 2.84 2.16", "Se 1.64 -2.84 2.16", "Se 3.28 0.00 2.16", "Se -3.29 1.90 -1.02", "Se 0.00 -3.80 -1.02", "Se 3.29 1.90 -1.02", "W -1.66 2.85 -2.69", "W -3.30 0.01 -2.69", "W -1.63 -2.86 -2.69", "W 1.64 -2.86 -2.69", "W 1.66 2.85 -2.69", "W 3.30 0.01 -2.69", "W -1.66 -0.96 3.84", "W 0.00 1.92 3.84", "W 1.66 -0.96 3.84"], "highest_saddle": ["Ni 0.00 0.00 0.00", "Se 0.01 -1.22 -1.85", "Se -1.71 -0.22 1.42", "Se 1.72 -0.22 1.42", "Se -1.62 1.60 -1.79", "Se 1.63 1.60 -1.79", "Se 0.00 2.56 1.42", "W 0.00 -1.19 3.06", "Se 0.00 -3.09 1.40", "W -1.65 -0.27 -3.49", "W 1.66 -0.27 -3.49", "W -1.65 1.65 3.10", "W 1.66 1.65 3.10", "Se -3.27 -1.22 -1.79", "Se 3.28 -1.22 -1.79", "W 0.00 2.56 -3.46", "Se -3.28 2.59 1.41", "Se 3.29 2.59 1.41"]}, "warnings_in_any_run_including_those_set_aside": {"cutoff_below_recommended": "The cutoff of 420 eV is below the recommended 500 eV.", "lost_moment": "An atom or the cell lost its initial magnetic moment.", "changed_spin": "The magnetic moment of an atom or the cell changed by 0.2 Bohr magnetons between two SCF runs.", "neb_end_point": "The first end point has a residual force of 0.051 eV/Å, so the barrier from this end point is underestimated."}, "run_times": ["a first look at one charge, with several r²SCAN relaxations side by side, in our DFT code (73 atoms): 445 s on 16 vCPUs (AMD EPYC).", "a stretch of the search, which is many r²SCAN relaxations and elastic bands, in our DFT code, 2 runs (73 atoms): 1,258 to 6,373 s each on 16 vCPUs (AMD EPYC).", "r²SCAN single point, in our DFT code, 2 runs (73 atoms): 23 to 35 s each on 16 vCPUs (AMD EPYC).", "a stretch of the search, which is many r²SCAN relaxations and elastic bands, in our DFT code (193 atoms): 2,096 s on 32 vCPUs (AMD EPYC).", "r²SCAN single point, at the higher cutoff and on the finer mesh, in our DFT code, 2 runs (193 atoms): 505 to 573 s each on 16 vCPUs (AMD EPYC).", "relaxations in r²SCAN and then in HSE06, in our DFT code (73 atoms): 202 s on 16 vCPUs (AMD EPYC).", "elastic bands in r²SCAN and then in HSE06, with their ends' relaxations, in our DFT code (73 atoms): 562 s on 16 vCPUs (AMD EPYC).", "HSE06 single point, in our DFT code (73 atoms): 135 s on 16 vCPUs (AMD EPYC).", "r²SCAN single points that test a closed shell against spin-polarised states, in our DFT code (193 atoms): 661 s on 32 vCPUs (AMD EPYC).", "r²SCAN and HSE06 single points that test a closed shell against spin-polarised states, in our DFT code, 2 runs (73 atoms): 787 to 815 s each on 16 vCPUs (AMD EPYC)."]}